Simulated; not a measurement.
{"formula": "Mo2C", "space_group": "Pnnm", "property": "phonon spectrum", "method": {"name": "harmonic phonons by finite displacements in r²SCAN", "program": "The DFT code for the forces and phonopy 4.13 for the interpolation, with our own scripts for the force constants and sums", "known_error": "In our tests on crystals that r²SCAN makes metals without moments, the entropy at 298 K was typically 2% from the measured one and at worst 13% too low (13 crystals), the highest optical frequency at Γ, without any longitudinal shift, typically 4% and at worst 14% (14), and the zone's boundary wasn't tested."}, "notes": ["The force constants are from frozen waves at 9 distinct wavevectors, on a superlattice that is at least 11 Å across.", "The electrons are smeared by 0.15 eV, which weakens any anomaly that comes from the Fermi surface.", "The sums over the modes are given whether or not the crystal survives to each temperature, and leave out anharmonicity, thermal expansion and the electrons' part.", "The k-points can move a metal's low modes far: in our tests a denser mesh raised one by half in one metal, and made a large imaginary one real in another.", "An instability that the Fermi surface causes between the calculated wavevectors could be missed, as could a weak one to a uniform strain.", "The Debye temperature is that of a Debye spectrum with the same mean frequency, and can lie far from the usual one, which rests on the sound waves.", "The dispersion's lines are in the reciprocal axes of the conventional cell, and run from Γ up to the wave that doubles the primitive cell. A point with * is interpolated, which is least sure for the lowest branches, and can make a real mode imaginary.", "Wavevectors q are in the reciprocal axes of the conventional cell."], "values": {"has_imaginary_modes": false, "highest_frequency_cm-1": 692, "optical_frequencies_at_gamma_cm-1": [145, 150, 182, 184, 188, 191, 198, 243, 311, 581, 592, 605, 653, 655, 658], "frequencies_at_zone_boundary_cm-1": {"q = (1/2, 0, 0)": [109, 109, 128, 128, 168, 168, 170, 170, 184, 184, 256, 256, 572, 572, 634, 634, 636, 636], "q = (0, 1/2, 0)": [117, 117, 126, 126, 170, 170, 188, 188, 197, 197, 262, 262, 578, 578, 647, 647, 656, 656], "q = (1/2, 1/2, 0)": [124, 124, 135, 135, 156, 156, 158, 158, 174, 174, 274, 274, 560, 560, 630, 630, 633, 633], "q = (1/2, 1/2, 1/2)": [126, 126, 128, 128, 180, 180, 198, 198, 204, 204, 265, 265, 581, 581, 634, 634, 682, 682], "q = (0, 1/2, 1/2)": [134, 134, 149, 149, 152, 152, 182, 182, 236, 236, 242, 242, 585, 585, 629, 629, 680, 680], "q = (1/2, 0, 1/2)": [134, 134, 153, 153, 166, 166, 214, 214, 226, 226, 258, 258, 597, 597, 641, 641, 692, 692], "q = (0, 0, 1/2)": [139, 139, 173, 173, 182, 182, 198, 198, 199, 199, 271, 271, 560, 560, 637, 637, 673, 673]}, "dispersion_cm-1": {"(ζ, 0, 0)": {"ζ = 0": [0, 0, 0, 145, 150, 182, 184, 188, 191, 198, 243, 311, 581, 592, 605, 653, 655, 658], "ζ = 1/8*": [34, 37, 61, 142, 150, 178, 181, 189, 190, 197, 240, 308, 580, 589, 607, 651, 652, 657], "ζ = 1/4*": [68, 70, 113, 134, 150, 170, 174, 183, 192, 194, 233, 297, 577, 582, 614, 644, 644, 653], "ζ = 3/8*": [94, 100, 121, 146, 152, 166, 169, 175, 184, 194, 236, 280, 573, 575, 624, 637, 637, 645], "ζ = 1/2": [109, 109, 128, 128, 168, 168, 170, 170, 184, 184, 256, 256, 572, 572, 634, 634, 636, 636]}, "(0, ζ, 0)": {"ζ = 0": [0, 0, 0, 145, 150, 182, 184, 188, 191, 198, 243, 311, 581, 592, 605, 653, 655, 658], "ζ = 1/8*": [35, 36, 62, 145, 148, 177, 185, 193, 193, 197, 241, 308, 580, 591, 610, 654, 655, 658], "ζ = 1/4*": [69, 69, 116, 142, 145, 173, 189, 192, 196, 197, 239, 298, 578, 587, 621, 654, 655, 658], "ζ = 3/8*": [96, 101, 131, 139, 160, 170, 183, 194, 197, 198, 245, 281, 577, 582, 636, 654, 655, 656], "ζ = 1/2": [117, 117, 126, 126, 170, 170, 188, 188, 197, 197, 262, 262, 578, 578, 647, 647, 656, 656]}, "(0, 0, ζ)": {"ζ = 0": [0, 0, 0, 145, 150, 182, 184, 188, 191, 198, 243, 311, 581, 592, 605, 653, 655, 658], "ζ = 1/8*": [64, 65, 101, 152, 159, 176, 187, 187, 194, 198, 242, 307, 583, 589, 604, 651, 657, 657], "ζ = 1/4*": [115, 116, 155, 168, 171, 181, 184, 194, 194, 197, 243, 299, 579, 580, 608, 652, 654, 664], "ζ = 3/8*": [136, 137, 166, 176, 179, 187, 191, 192, 194, 207, 251, 289, 566, 568, 621, 648, 662, 672], "ζ = 1/2": [139, 139, 173, 173, 182, 182, 198, 198, 199, 199, 271, 271, 560, 560, 637, 637, 673, 673]}}, "density_of_states": {"bin_width_cm-1": 40, "percent_of_modes": [0, 1, 3, 17, 28, 7, 8, 2, 0, 0, 0, 0, 0, 0, 11, 9, 12, 1]}, "mean_frequency_cm-1": 329, "mean_frequency_by_element_cm-1": {"Mo": 193, "C": 602}, "debye_temperature_of_the_mean_frequency_K": 631, "widest_gap_cm-1": 249, "branch_groups": [{"branches": 12, "range_cm-1": [0, 311], "kinetic_energy_percent": {"Mo": 97}}, {"branches": 2, "range_cm-1": [560, 597], "kinetic_energy_percent": {"C": 93}}, {"branches": 4, "range_cm-1": [604, 692], "kinetic_energy_percent": {"C": 96}}], "zero_point_energy_meV_per_atom": 61.2, "vibrational_free_energy_meV_per_atom": {"50 K": 61, "100 K": 59, "200 K": 49, "298 K": 30, "600 K": -64, "1000 K": -244}, "vibrational_entropy_J_per_K_mol_atoms": {"50 K": 1.0, "100 K": 5.5, "200 K": 14.6, "298 K": 21.8, "600 K": 37.0, "1000 K": 49.2}, "isochoric_heat_capacity_J_per_K_mol_atoms": {"50 K": 3.2, "100 K": 9.9, "200 K": 16.3, "298 K": 19.7, "600 K": 23.3, "1000 K": 24.3}, "isochoric_specific_heat_at_298_K_J_per_g_K": 0.289, "mean_on_site_force_constant_N_per_m": {"Mo": 249, "C": 265}, "rms_displacement_along_one_axis_at_298_K_Å": {"Mo": 0.055, "C": 0.063}, "rms_displacement_along_one_axis_at_0_K_Å": {"Mo": 0.032, "C": 0.051}, "rms_displacement_by_axis_at_298_K_Å": {"Mo": {"a": 0.055, "b": 0.057, "c": 0.054}, "C": {"a": 0.067, "b": 0.061, "c": 0.059}}}, "measured": ["Measured on Mo2C (α, orthorhombic, Pbcn): Debye temperature 473 K (calorimetric, counted per Mo atom only; nominal composition Mo0.65C0.35).", "Measured on MoC0.5 (alloy, β): Debye temperature 492 K (calorimetric, computed per mole of metal atoms, not per mole of all atoms, low-temperature specific heat).", "Measured on MoC0.5 (alloy, β): Debye temperature 492 K (calorimetric, computed per mole of metal atoms only, low-temperature specific heat).", "Measured on Mo2C (phase not stated): heat capacity 60.18 J/(mol K) (298.15 K).", "Measured on Mo2C (phase not stated): heat capacity 60.21 J/(mol K) (298.15 K).", "Measured on Mo2C (orthorhombic, Pbcn): standard entropy 65.8 J/(mol K) (298 K)."], "structure": {"cell": {"a": 4.694, "b": 5.247, "c": 3.019}, "sites": [["Mo", "4g", 0.2415, 0.345, 0], ["C", "2a", 0, 0, 0]], "relaxed_in": "r²SCAN", "starting_structure": "a calculated one from the Alexandria database"}, "ground_state": {"method": "r²SCAN", "program": "dft", "energy_above_hull_meV_per_atom": 0, "magnetic_order": "none"}, "notes_on_the_results": {"notes": ["The zone's boundary is listed only where a wave doubles the cell. The softest mode there has 98% of its kinetic energy on Mo. Mo moves furthest."]}, "run_times": {"this_property": ["r²SCAN single point (6 atoms, 1,152 k-points): 26 s on 4 vCPUs (Intel Xeon).", "r²SCAN single point, 39 runs: from 8 s (6 atoms, 1,152 k-points) to 92 s (12 atoms, 576 k-points) on 16 vCPUs, summing to 19 min.", "phonopy, phonon spectrum and thermal properties from given force constants (6 atoms): 1 s on 4 vCPUs (AMD EPYC).", "phonopy, phonon density of states from given force constants (6 atoms): 1 s on 4 vCPUs (AMD EPYC).", "phonopy, phonon dispersion from given force constants (6 atoms): 1 s on 4 vCPUs (AMD EPYC).", "Together these used 5.1 vCPU-hours."]}}